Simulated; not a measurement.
{"formula": "HgAl2Se4", "space_group": "Fd-3m", "property": "phonon spectrum", "method": {"name": "harmonic phonons by finite displacements in r²SCAN", "program": "The DFT code for the forces and phonopy 4.13 for the interpolation, with our own scripts for the force constants and sums", "known_error": "In our tests of r²SCAN on insulators without moments, the highest optical frequency at Γ, without any longitudinal shift, was typically 1.3% from the measured one (91 crystals) and the entropy at 298 K 1.2% (62), with nine in ten within about 6 and 4%, but one soft polar mode was 30% too low."}, "notes": ["The force constants are from frozen waves at 3 distinct wavevectors, on a superlattice that is at least 15 Å across.", "The LO–TO splitting is from Born charges and ε∞ found by perturbation theory with r²SCAN.", "The sums over the modes are given whether or not the crystal survives to each temperature, and leave out anharmonicity and thermal expansion.", "An instability between the calculated wavevectors could be missed, as could a weak one to a uniform strain.", "The Debye temperature is that of a Debye spectrum with the same mean frequency, and can lie far from the usual one, which rests on the sound waves.", "The dispersion's lines are in the reciprocal axes of the conventional cell, and run from Γ up to the wave that doubles the primitive cell. A point with * is interpolated, which is least sure for the lowest branches, and can make a real mode imaginary. At ζ = 0 the longitudinal modes have their shift for that direction.", "The values leave out spin–orbit coupling.", "The remaining notes are on the crystal's structure and ground state.", "A real form can lie above another if it is made at high pressure or temperature. DFT can also misrank two forms, as r²SCAN puts rutile above anatase, and hcp Co above bcc.", "With spin–orbit coupling a gap in r²SCAN is usually too narrow, so it needn't be nearer the real one than the gap without."], "caution": "The crystal's structure or ground state is in some doubt; see the notes after the results.", "values": {"has_imaginary_modes": false, "highest_frequency_cm-1": 371, "optical_frequencies_at_gamma_cm-1": [52, 52, 52, 59, 59, 59, 90, 90, 90, 111, 111, 111, 130, 130, 137, 137, 152, 152, 152, 182, 182, 182, 203, 203, 203, 220, 220, 223, 223, 223, 231, 240, 273, 273, 273, 348, 348, 348, 371], "frequencies_at_zone_boundary_cm-1": {"L": [34, 34, 44, 44, 53, 63, 67, 67, 83, 105, 105, 116, 116, 127, 127, 128, 139, 139, 149, 149, 158, 158, 182, 182, 186, 194, 194, 194, 215, 221, 221, 237, 240, 249, 249, 262, 262, 298, 298, 320, 334, 368], "X": [43, 43, 45, 45, 58, 58, 79, 79, 105, 105, 117, 117, 118, 118, 121, 121, 136, 136, 158, 158, 159, 159, 181, 181, 185, 185, 190, 190, 218, 218, 238, 238, 239, 239, 272, 272, 282, 282, 299, 299, 320, 320]}, "dispersion_cm-1": {"(ζ, 0, 0)": {"ζ = 0": [0, 0, 0, 52, 52, 56, 59, 59, 59, 90, 90, 90, 111, 111, 111, 130, 130, 137, 137, 152, 152, 152, 182, 182, 187, 203, 203, 203, 220, 220, 223, 223, 223, 231, 240, 273, 273, 314, 348, 348, 367, 371], "ζ = 1/2*": [33, 33, 49, 51, 51, 58, 66, 66, 73, 95, 98, 98, 110, 122, 122, 132, 135, 138, 142, 155, 155, 163, 182, 182, 183, 195, 195, 198, 219, 222, 223, 229, 229, 235, 241, 276, 276, 314, 329, 329, 339, 348], "ζ = 1": [43, 43, 45, 45, 58, 58, 79, 79, 105, 105, 117, 117, 118, 118, 121, 121, 136, 136, 158, 158, 159, 159, 181, 181, 185, 185, 190, 190, 218, 218, 238, 238, 239, 239, 272, 272, 282, 282, 299, 299, 320, 320]}, "(ζ, ζ, 0)": {"ζ = 0": [0, 0, 0, 52, 52, 56, 59, 59, 59, 90, 90, 90, 111, 111, 111, 130, 130, 137, 137, 152, 152, 152, 182, 182, 187, 203, 203, 203, 220, 220, 223, 223, 223, 231, 240, 273, 273, 314, 348, 348, 367, 371], "ζ = 1/2*": [27, 46, 47, 49, 52, 56, 67, 79, 88, 96, 99, 108, 120, 123, 124, 138, 138, 145, 145, 150, 154, 161, 181, 183, 184, 192, 194, 194, 217, 221, 222, 236, 236, 240, 248, 260, 280, 299, 313, 318, 335, 349], "ζ = 1": [43, 43, 45, 45, 58, 58, 79, 79, 105, 105, 117, 117, 118, 118, 121, 121, 136, 136, 158, 158, 159, 159, 181, 181, 185, 185, 190, 190, 218, 218, 238, 238, 239, 239, 272, 272, 282, 282, 299, 299, 320, 320]}, "(ζ, ζ, ζ)": {"ζ = 0": [0, 0, 0, 52, 52, 56, 59, 59, 59, 90, 90, 90, 111, 111, 111, 130, 130, 137, 137, 152, 152, 152, 182, 182, 187, 203, 203, 203, 220, 220, 223, 223, 223, 231, 240, 273, 273, 314, 348, 348, 367, 371], "ζ = 1/4*": [22, 22, 48, 52, 52, 59, 59, 62, 77, 85, 99, 99, 115, 115, 120, 135, 135, 138, 138, 153, 158, 158, 182, 182, 185, 197, 198, 198, 219, 220, 220, 230, 230, 234, 241, 271, 271, 317, 327, 327, 353, 367], "ζ = 1/2": [34, 34, 44, 44, 53, 63, 67, 67, 83, 105, 105, 116, 116, 127, 127, 128, 139, 139, 149, 149, 158, 158, 182, 182, 186, 194, 194, 194, 215, 221, 221, 237, 240, 249, 249, 262, 262, 298, 298, 320, 334, 368]}}, "density_of_states": {"bin_width_cm-1": 20, "percent_of_modes": [0, 3, 11, 4, 5, 8, 10, 10, 1, 14, 4, 8, 4, 4, 3, 5, 3, 2, 1]}, "mean_frequency_cm-1": 169, "mean_frequency_by_element_cm-1": {"Hg": 67, "Al": 249, "Se": 155}, "debye_temperature_of_the_mean_frequency_K": 325, "widest_gap_cm-1": 17, "branch_groups": [{"branches": 22, "range_cm-1": [0, 164], "kinetic_energy_percent": {"Se": 67, "Hg": 25}}, {"branches": 6, "range_cm-1": [181, 203], "kinetic_energy_percent": {"Se": 86}}, {"branches": 14, "range_cm-1": [215, 371], "kinetic_energy_percent": {"Al": 70, "Se": 29}}], "zero_point_energy_meV_per_atom": 31.5, "vibrational_free_energy_meV_per_atom": {"50 K": 31, "100 K": 26, "200 K": 6, "298 K": -26, "600 K": -164, "1000 K": -407}, "vibrational_entropy_J_per_K_mol_atoms": {"50 K": 4.7, "100 K": 12.8, "200 K": 25.9, "298 K": 34.9, "600 K": 51.7, "1000 K": 64.3}, "isochoric_heat_capacity_J_per_K_mol_atoms": {"50 K": 7.8, "100 K": 15.6, "200 K": 21.6, "298 K": 23.3, "600 K": 24.5, "1000 K": 24.8}, "isochoric_specific_heat_at_298_K_J_per_g_K": 0.286, "mean_on_site_force_constant_N_per_m": {"Hg": 77, "Al": 108, "Se": 128}, "rms_displacement_along_one_axis_at_298_K_Å": {"Hg": 0.125, "Al": 0.107, "Se": 0.094}, "rms_displacement_along_one_axis_at_0_K_Å": {"Hg": 0.04, "Al": 0.056, "Se": 0.041}}, "structure": {"origin_choice": 2, "cell": {"a": 10.89}, "sites": [["Hg", "8a", 0.125, 0.125, 0.125], ["Al", "16d", 0.5, 0.5, 0.5], ["Se", "32e", 0.2642, 0.2642, 0.2642]], "relaxed_in": "r²SCAN", "starting_structure": "a calculated one from the Materials Project"}, "ground_state": {"method": "r²SCAN", "program": "dft", "energy_above_hull_meV_per_atom": 55, "magnetic_order": "none"}, "notes_on_the_results": {"notes": ["The optical frequencies at Γ are without the shift of the longitudinal modes, which takes none above the highest.", "The zone's boundary is listed only where a wave doubles the cell. The softest mode there has 58% of its kinetic energy on Hg and 35% on Se, and moves the atoms mostly across the wavevector. Hg moves furthest.", "The remaining notes are on the crystal's structure and ground state.", "The crystal lies 55 meV per atom above another structure of this formula, a measured one (COD 1537368) in space group I-4.", "Without spin–orbit coupling, a narrow gap in r²SCAN of a compound of Sb, Te, Hg or Tl can be too wide as well as too narrow."]}, "run_times": {"this_property": ["r²SCAN single point (14 atoms, 6×6×6 k-mesh): 11 s on 4 vCPUs (AMD EPYC).", "r²SCAN single point, 14 runs: from 28 s (14 atoms, 6×6×6 k-mesh) to 1.7 min (28 atoms, 108 k-points) on 16 vCPUs, summing to 12 min.", "r²SCAN DFPT permittivity and Born charges with their ground state (14 atoms, 4×4×4 k-mesh, further k-points of its own for the field's response): 16 s on 16 vCPUs (AMD EPYC).", "phonopy, phonon spectrum and thermal properties from given force constants (14 atoms): 3 s on 4 vCPUs (Intel Xeon).", "phonopy, phonon density of states from given force constants (14 atoms): 2 s on 4 vCPUs (Intel Xeon).", "phonopy, phonon dispersion from given force constants (14 atoms): 2 s on 4 vCPUs (Intel Xeon).", "Together these used 3.4 vCPU-hours."]}}